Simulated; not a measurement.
{"formula": "RbMg(CO3)F", "space_group": "P-62m", "property": "second-order optical susceptibility", "method": {"name": "r²SCAN perturbation theory to third order, for the electrons at low frequency with the ions held", "program": "The DFT code, with our own scripts for the figures over directions", "known_error": "In our tests on 17 crystals with gaps over 1.5 eV in r²SCAN, a main entry was typically 15% from the one measured with infrared light and at worst 3 times it, in NaNO₂, and small entries were far rougher."}, "notes": ["The response has local fields but no excitons, and keeps r²SCAN's own gap, which is about 5.6 eV on its k-mesh, though a mesh can miss the band edges.", "d is half of χ⁽²⁾, in Voigt's notation with x along a and z along c. Symmetry, and Kleinman's at low frequency, gives the entries that aren't listed, and all change sign in the inverted crystal.", "A powder's d is Kurtz and Perry's root mean square over orientations, which ignores phase matching. The largest d is a size, without its sign.", "Miller's ratio is the powder's d over the cube of the mean linear susceptibility.", "The remaining notes are on the crystal's structure and ground state.", "The gap in r²SCAN is typically 20 to 30% too narrow, by our tests."], "structure": {"cell": {"a": 9.017, "c": 3.934}, "sites": [["Rb", "3f", 0.3846, 0, 0], ["Mg", "3g", 0.7211, 0, 0.5], ["C", "1b", 0, 0, 0.5], ["C", "2d", "1/3", "2/3", 0.5], ["O", "3g", 0.1425, 0, 0.5], ["O", "6k", 0.2012, 0.6849, 0.5], ["F", "3f", 0.7233, 0, 0]], "relaxed_in": "r²SCAN", "starting_structure": "a measured one from the Crystallography Open Database"}, "values": {"powder_d_pm_per_V": 0.53, "largest_d_with_pump_and_harmonic_polarised_alike_pm_per_V": 0.77, "light_polarised_for_that_d": "along a", "d_pm_per_V": {"d11": -0.77}, "refractive_indices_for_light_polarised": {"across c": 1.567, "along c": 1.447}, "miller_ratio_pm_per_V": 0.222}, "ground_state": {"method": "r²SCAN", "program": "dft", "energy_above_hull_meV_per_atom": 0, "magnetic_order": "none"}, "run_times": {"this_property": ["r²SCAN DFPT Raman tensors and χ⁽²⁾ with their ground state (21 atoms, 16 k-points, 54-point k-mesh for the density and further k-points of its own for the field's response): 52 s on 16 vCPUs (Intel Xeon)."]}}